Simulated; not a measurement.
{"formula": "C11H13N5", "space_group": "P-1", "property": "band gap", "method": {"name": "HSE06, without phonons or spin–orbit coupling, but for the values that name the coupling", "program": "dft", "known_error": "In our tests on crystals of molecules or rare-gas atoms, HSE06's gap was 2 to 4.6 eV narrower than our G₀W₀'s and 3.8 narrower than one measured band gap, though 0.3 above one edge of absorption."}, "notes": ["Coordinates of k are in the reciprocal axes of the conventional cell."], "values": {"band_gap_eV": 5.24, "gap_type": "indirect, but nearly direct", "valence_top_at": "zone-boundary point k = (0, 0.5, 0)", "conduction_bottom_at": "zone-boundary point k = (0, 0, 0.5)", "least_direct_gap_eV": 5.26, "least_direct_gap_at": "zone-boundary point k = (0, 0, 0.5)", "band_gap_with_spin_orbit_eV": 5.24}, "structure": {"cell": {"a": 8.43, "b": 8.579, "c": 8.878, "alpha": 108.96, "beta": 97.17, "gamma": 112.11}, "sites": [["C", "2i", 0.0233, 0.3468, 0.2513], ["C", "2i", 0.0638, 0.248, 0.772], ["C", "2i", 0.0745, 0.1027, 0.8316], ["C", "2i", 0.2294, 0.3214, 0.4244], ["C", "2i", 0.2376, 0.1724, 0.961], ["C", "2i", 0.3323, 0.8398, 0.6379], ["C", "2i", 0.3634, 0.6777, 0.2027], ["C", "2i", 0.374, 0.2306, 0.0676], ["C", "2i", 0.3814, 0.0076, 0.6322], ["C", "2i", 0.4114, 0.9666, 0.17], ["C", "2i", 0.465, 0.7084, 0.8049], ["H", "2i", 0.0397, 0.9511, 0.1218], ["H", "2i", 0.0609, 0.8128, 0.3257], ["H", "2i", 0.0665, -0.0138, 0.7272], ["H", "2i", 0.0668, 0.3636, 0.8729], ["H", "2i", 0.1738, 0.2982, 0.7202], ["H", "2i", 0.2193, 0.7083, 0.5645], ["H", "2i", 0.2259, 0.6285, 0.134], ["H", "2i", 0.2924, 0.9066, 0.0681], ["H", "2i", 0.3213, 0.0569, 0.555], ["H", "2i", 0.3445, 0.655, 0.8438], ["H", "2i", 0.3695, 0.6532, 0.3156], ["H", "2i", 0.4273, 0.6071, 0.1259], ["H", "2i", 0.455, 0.6009, 0.6908], ["N", "2i", 0.0738, 0.6815, 0.8715], ["N", "2i", 0.1235, 0.3925, 0.3966], ["N", "2i", 0.3297, 0.2697, 0.4681], ["N", "2i", 0.4629, 0.8597, 0.7621], ["N", "2i", 0.4588, 0.8747, 0.2476]], "relaxed_in": "r²SCAN+rVV10", "starting_structure": "a measured one from the Crystallography Open Database"}, "ground_state": {"method": "r²SCAN+rVV10", "program": "dft", "energy_above_hull_meV_per_atom": 290, "band_gap_eV": 4.26, "magnetic_order": "none"}, "notes_on_the_results": {"notes": ["Spin–orbit coupling doesn't change the gap in r²SCAN on this structure, and so is taken not to change HSE06's.", "The remaining notes are on the crystal's structure and ground state.", "Its volume ends 6% smaller than in the measured structure from which it began. The calculation leaves out thermal and zero-point expansion."]}, "run_times": {"this_property": ["HSE06 single point with band energies (58 atoms, 18 k-points, bands at 6 k-points): 38 s on 32 vCPUs (AMD EPYC).", "r²SCAN single point, 2 runs (58 atoms): 9 s (3×3×3 k-mesh) and 21 s (96 k-points) on 16 vCPUs (AMD EPYC).", "r²SCAN single point with band energies, 2 runs (58 atoms, 3×3×3 k-mesh): 12 s (bands at 29 k-points) and 28 s (bands at 97 k-points) on 16 vCPUs.", "r²SCAN+SOC single point with band energies (58 atoms, 3×3×3 k-mesh, with a search for the band edges over many further k-points): 29 s on 16 vCPUs (AMD EPYC).", "Together these used 47 vCPU-minutes.", "Of these, the runs added for a study of the band edges with spin–orbit coupling (methods run: r²SCAN, r²SCAN+SOC) used 26 vCPU-minutes.", "A calculation may also rest on runs that weren't added for it."]}}